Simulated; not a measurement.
{"formula": "Ba2CaBi2", "space_group": "Cmc2_1", "property": "point defect", "of": {"defect": "Bi vacancy", "site": ["Bi", "4a", 0, 0.1762, 0.7428]}, "method": {"name": "r²SCAN+rVV10 supercell at one k-point, searched from several starting structures in PBEsol, corrected for its size, and set against HSE06's band edges", "program": "VASP 6.6.1, with our DFT code for the band edges and the permittivity, and pydefect 0.10.1 for the correction", "known_error": "Seven anion vacancies' levels were 0.6 eV from measured ones on average; formation energies were 0.5 eV off for Schottky and Frenkel pairs, nearly all in halides, and a like calculation of neutral oxygen vacancies was 0.8 eV off."}, "notes": ["Charges from +3 to −1 were calculated, in a supercell of 50 atoms whose images lie 13.2 Å apart. There, at one mean-value k-point, away from Γ, VASP relaxed 14 defect structures with PBEsol, and then, with r²SCAN+rVV10, the best at each charge that the defect held. A relaxation stops, often at its first step in the second functional, once it is predicted to gain under 4 meV more in the first or 8 meV in the second, and that gain is counted. One that runs out of steps may have up to 50 meV left. The size correction (after Kumagai and Oba) uses a static permittivity of 14.4 to 15.3 by axis. Of two sites it is on the one that is lowest at a charge of +3, by 0.17 eV in PBEsol. Its other charges were started only there, and on another site its levels may differ.", "The remaining notes are on the crystal's structure and ground state.", "Without spin–orbit coupling, the gap in r²SCAN+rVV10 of a compound of Pb, Bi or Po can be far wider than the real one, as it is in PbTe and Bi₂Te₃.", "With spin–orbit coupling a gap in r²SCAN+rVV10 is usually too narrow, so it needn't be nearer the real one than the gap without."], "caution": "Some of these results are doubtful; see the notes after them.", "structure": {"cell": {"a": 5.169, "b": 19.292, "c": 8.694}, "sites": [["Ba", "4a", 0, 0.0361, 0], ["Ba", "4a", 0, 0.2018, 0.3338], ["Ca", "4a", 0, 0.404, 0.1521], ["Bi", "4a", 0, 0.1762, 0.7428], ["Bi", "4a", 0, 0.438, 0.7903]], "relaxed_in": "r²SCAN+rVV10", "starting_structure": "a calculated one from the Alexandria database"}, "values": {"host_band_gap_eV": 1.36, "stable_charges": [2, 1, 0], "transition_levels": [{"charges": "+2/+1", "above_valence_band_eV": 0.52, "below_conduction_band_eV": 0.84}, {"charges": "+1/0", "above_valence_band_eV": 1.17, "below_conduction_band_eV": 0.19}], "formation_energy_with_fermi_level_at_valence_band_top_eV": {"+3": 0.38, "+2": 0.09, "+1": 0.62, "0": 1.79, "-1": 3.8}, "formation_energy_with_fermi_level_in_mid_gap_eV": 1.3, "growth_for_these_energies": {"favours_the_defect": "most", "chemical_potentials_from_elements_at_0_K_eV": {"Bi": -1.7}, "in_equilibrium_with": ["solid Ba₃Bi₂ (structure by analogy)", "solid Ba₅Bi₃ from the Materials Project"]}, "opposite_growth": {"chemical_potentials_from_elements_at_0_K_eV": {"Bi": -1.43}, "in_equilibrium_with": ["solid Ba₃Bi₂ (structure by analogy)", "solid Ba₄Bi₃ (structure by analogy)"], "adds_to_formation_energy_eV": 0.27}, "unpaired_electrons": {"+2": 1, "+1": 0, "0": 1}, "capture_of_a_carrier": {"charge_before": 2, "captures": "electron", "zero_phonon_line_eV": 0.84, "relaxation_energy_eV": 0.22, "mean_phonon_energy_meV": 13, "huang_rhys_factor": 16.9, "classical_barrier_to_nonradiative_capture_eV": 0.43, "emission_peak_if_radiative_eV": 0.62, "emission_width_at_300_K_eV": 0.26}}, "ground_state": {"method": "r²SCAN+rVV10", "program": "our DFT code", "energy_above_hull_meV_per_atom": 1, "magnetic_order": "none"}, "notes_on_the_results": {"notes": ["Aligned by the mean electrostatic potential, HSE06's valence-band top lies 0.15 eV below r²SCAN+rVV10's, and its conduction-band bottom 0.11 eV above r²SCAN+rVV10's, whose gap is 1.11 eV with the supercell's settings. These values leave out spin–orbit coupling, which narrows the ground state's gap by 0.37 eV. Unless it is said below, a deep level stays put while those edges move, so its depth changes by that edge's shift.", "At a charge of +2, with one unpaired electron and 59% of the atoms' spin on one Ba, two Ca and four Bi, its 2 nearest Ca (at first 3.11 Å away) move about 0.05 Å inwards, and its 4 nearest Ba (at first 3.51 to 3.59 Å away) move by 0.1 to 0.8 Å outwards. At a charge of +1, its 2 nearest Ca (at first 3.11 Å away) move about 0.2 Å inwards, and its 4 nearest Ba (at first 3.51 to 3.59 Å away) move by up to 0.5 Å outwards. At a charge of 0, with one unpaired electron and 53% of the atoms' spin on two Ba and one Ca, its 2 nearest Ca (at first 3.11 Å away) move about 0.25 Å inwards, and its 4 nearest Ba (at first 3.51 to 3.59 Å away) move by up to 0.2 Å outwards and 0.1 Å inwards.", "These energies put the crystal 1 meV per atom above its competing phases of other formulas, which is within the functional's error, so it is taken as level with them, which narrows the chemical potentials' range or fixes them.", "At a charge of +2 the defect can capture an electron from the conduction-band bottom, which frees 0.84 eV. The atoms then move, by 5.0 amu^½ Å in mass-weighted distance, and give 0.22 eV to phonons, so the emission peaks at 0.62 eV. Of that relaxation, 0.07 eV is the correction for the cell's size, mostly for the ions' polarisation beyond it. The motion and its forces are only those within the cell. By the forces that set off that motion, the phonons' mean energy is 13 meV, and so the Huang–Rhys factor is 17. That makes the band 0.13 eV wide at half its height in the cold, and 0.26 eV at 300 K. The two states' parabolas cross 0.43 eV up, which is the classical barrier to capture without light. Any error in HSE06's gap passes into these energies. Stiff modes rule the phonons' mean energy, so the Huang–Rhys factor is a lower bound. In our tests in GaN, this method's emission peaks were 0.15 to 0.9 eV too low.", "At a charge of −1, where it isn't stable, the last carriers may be the band's own, which only so small a cell holds near the defect."]}, "run_times": {"this_property": ["Our DFT code, r²SCAN single point, 2 runs (10 atoms): 14 s (24 k-points) and 33 s (120 k-points) on 4 vCPUs (AMD EPYC).", "Our DFT code, r²SCAN single point with band energies, 2 runs (10 atoms, 24 k-points): 16 s (bands at 8 k-points) and 36 s (bands at 49 k-points) on 4 vCPUs (AMD EPYC).", "Our DFT code, HSE06 single point with band energies (10 atoms, 48 k-points, bands at 1 k-point): 1.8 min on 32 vCPUs (AMD EPYC).", "Our DFT code, r²SCAN single point with band energies (10 atoms, 48 k-points, bands at 4 k-points): 19 s on 4 vCPUs (AMD EPYC).", "Our DFT code, r²SCAN DFPT Γ-point phonons, permittivity and Born charges with their ground state (10 atoms, 48 k-points, 324-point k-mesh for the density and further k-points of its own for the field's response): 2.6 min on 16 vCPUs (AMD EPYC).", "pydefect, finite-size charge corrections, 17 runs: 2 to 3 s each on 4 vCPUs (AMD EPYC), summing to 38 s.", "Its runs, timed or not, include those on the perfect crystal, and any on an element, but not those behind its hull of competing phases."]}}